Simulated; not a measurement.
{"formula": "Cu2CdSiTeS3", "space_group": "Cm", "property": "surface energy and band edges", "of": {"face": "(1 1 1)", "terminations": ["half a plane of Cu, with S at 0.51 Å beneath it as cut", "half a plane of Cu, with S at 0.22 Å beneath it as cut"]}, "method": {"name": "r²SCAN on a slab", "program": "dft"}, "notes": ["The cut leaves half of one plane on each side, and a face that ends in a whole plane can have very different values.", "The cut breaks 6.3 Cu–S (2.31 to 2.33 Å), 1.8 Cd–S (2.60 Å), 1.8 Si–Te (2.49 Å) and 0.9 Cu–Te (2.57 Å) bonds per nm², for the two new faces together.", "The slab's two sides differ, so its energy and stress are their means, and any pair of numbers is in the order of the terminations.", "The slab is bare and stoichiometric. A learned potential (PET-OMat) chose its cut.", "The values leave out spin–orbit coupling.", "The remaining notes are on the crystal's structure and ground state.", "r²SCAN puts Cu's and Ag's filled d levels too high, so such a compound's gap is typically 0.6 to 1.1 eV too narrow, and can close."], "caution": "Some of these results are doubtful; see the notes after them.", "values": {"mean_surface_energy_J_per_m2": null, "ionisation_energy_eV": null, "electron_affinity_eV": null}, "structure": {"cell": {"a": 7.997, "b": 7.938, "c": 6.551, "beta": 125.76}, "sites": [["Cu", "4b", 0, 0.2243, 0], ["Cd", "2a", 0.4897, 0, 0.4568], ["Si", "2a", 0.9613, 0, 0.4619], ["Te", "2a", 0.3454, 0, 0.7517], ["S", "2a", 0.8821, 0, 0.7249], ["S", "4b", 0.3495, 0.2834, 0.2149]], "relaxed_in": "r²SCAN", "starting_structure": "a calculated one from the Open Quantum Materials Database", "slab": {"atoms": 96, "thickness_A": 18.2, "surface_cell": {"a": 10.26, "b": 11.27, "gamma": 74.4}}}, "ground_state": {"method": "r²SCAN", "program": "dft", "energy_above_hull_meV_per_atom": 58, "magnetic_order": "none"}, "notes_on_the_results": {"notes": ["As cut, the slab has an electric field inside, from a polar cut or from charge that passes between its sides, and it wasn't relaxed. Another termination of this face needn't have one. Such a field tilts a slab's levels, and makes its energy depend on its thickness. So its figures are unreliable, and none is given as a value."], "on_the_method": {"known_error": "None applies, since it gives no value."}}, "run_times": {"this_property": ["The learned potential PET-OMat, first guess at the structure, which DFT may not use (8 atoms): 11 s on 4 vCPUs (AMD EPYC).", "The learned potential PET-OMat, screening and relaxations of candidate slabs, 4 runs (at most 128 atoms): from 70 s (1 face) to 6.1 min (13 faces) on 16 vCPUs (AMD EPYC), summing to 11 min.", "r²SCAN single point, 10 runs: from 8 s (8 atoms, 64 k-points) to 87 s (32 atoms, 8 k-points, cell with vacuum) on 4 vCPUs, summing to 6.6 min.", "r²SCAN single point, 15 runs: from 17 s (48 atoms, 4 k-points, cell with vacuum) to 7.8 min (80 atoms, 48 k-points, cell with vacuum) on 16 vCPUs, summing to 35 min.", "r²SCAN single point (48 atoms, 15 k-points, cell with vacuum): 4 s on one H100 GPU.", "r²SCAN relaxation in a fixed cell, 4 runs (cell with vacuum): from 38 s (48 atoms, 6 k-points, 7 steps) to 3.8 min (64 atoms, 12 k-points, 7 steps) on 16 vCPUs, summing to 7.0 min.", "r²SCAN relaxation in a fixed cell, 2 runs (6 k-points, cell with vacuum, 7 steps): 65 s (32 atoms) and 2.4 min (48 atoms) on 4 vCPUs.", "r²SCAN single point with band energies, 3 runs (cell with vacuum): from 1.9 min (48 atoms, 8 k-points, bands at 22 k-points) to 4.5 min (80 atoms, 6 k-points, bands at 17 k-points) on 16 vCPUs (Intel Xeon), summing to 9.8 min.", "r²SCAN single point with band energies, 2 runs (8 atoms, bands at 1 k-point): 8 s (45 k-points) and 12 s (100 k-points) on 4 vCPUs (Intel Xeon 6975P-C).", "HSE06 single point with band energies (8 atoms, 100 k-points, bands at 2 k-points): 28 s on 16 vCPUs (AMD EPYC).", "HSE06 single point, 3 runs (cell with vacuum): from 94 s (48 atoms, 4 k-points) to 4.7 min (48 atoms, 6 k-points) on 16 vCPUs (Intel Xeon), summing to 7.8 min.", "Together these used 20 vCPU-hours and 4 s of an H100.", "These runs were for 5 cuts of its faces together."]}}